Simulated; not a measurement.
{"subject": "A step of wet etching: the Ge–Si bond of Ge(GeH₃)₂(OH)–SiH₃, attacked in water by H₂O₂, as an oxidant, with 3 further water molecules", "context": "The cluster is a free molecule that stands for one site of SiGe, with no lattice to hold it. The etchant is met in peroxide baths. Clusters and etchants are crossed systematically, so this needn't be a workable etch, and one step's rate isn't a film's etch rate.", "cluster_smiles": "[OH][Ge:1]([GeH3])([GeH3])[SiH3:2]", "etchant_smiles": "[OH:3][OH:4]", "numbered_atoms": "1 is the centre, 2 leaves it, and 3 or an atom like it attacks, and parts from 4. Protons on N, O, S and halogens are free to move, so the names are of the starting forms.", "total_charge": 0, "method": {"search": "A learned potential (OrbMol-v2), with a correction for the solvent that we fitted to DFT, searched at random for the complexes, intermediates and saddles, with protons passing directly or by way of the other molecules. It kept only paths on which the named etchant breaks the named bond, though a water may bind the centre too, and which leave the cluster's other bonds whole. So an attack by another of the molecules, on another bond or on a capping group may be faster. Most of that search ran on a quicker network that we taught to copy the potential, which then refined the lowest. All structures are closed shells, so no path by way of radicals, or of the solid's own electrons and holes, was searched.", "structures_and_vibrations": "B3LYP-D4 in PySCF, in a C-PCM continuum of water with SMD's radii (but at least 2 Å for metals), then converged the lowest candidates, followed each saddle downhill to both its ends by relaxations in short steps, and gave the vibrations, by differences of its forces. Its basis is def2-SVP on H to F, and def2-TZVP on heavier atoms without the main groups' f functions, with diffuse functions on N, chalcogens and halogens. Every structure, vibration and energy here is from DFT or beyond. ", "energies": "Final energies are single points by PySCF, in the def2-TZVPD basis with density fitting, in SMD's continuum of water at 25 °C, with SMD18's radii for Br and I and at least 2 Å for each metal. Elements past Kr have def2's scalar-relativistic core potentials, and there is no other relativity, no spin–orbit coupling and no counterpoise correction. The second continuum is C-PCM, with 1.2 times the van der Waals radii (1.32 Å for H, and at least 2.4 Å for metals) and no surface tensions. The values in a vacuum are on the same structures. There most ions with two or more negative charges don't bind their last electrons, which only the basis holds in. CCSD(T) is a composite estimate of its basis limit in a vacuum, with ωB97M-V's solvation energy added: Hartree–Fock in quadruple zeta, MP2's correlation extrapolated from triple and quadruple zeta (both by PySCF), and Psi4's DLPNO-CCSD(T) less its local MP2 in triple zeta, with its normal cut-offs, but for a tight one on pairs and looser ones on triples. The bases are jun-cc-pV(n+d)Z for H, B to F and Al to Cl, cc-pwCVnZ for the d block, and aug-cc-pwCVnZ less its highest diffuse shell for the heavier p block, with core potentials from Cu on. The d block's outer cores and the heavier p block's d shells are correlated, and other cores are frozen. On 14 small reactions of ours, the local approximation was 0.014 eV (0.6% of their mean size) from canonical CCSD(T) on average, and at most 0.04 eV (3%), and bound every complex a little too weakly.", "charges_and_bond_orders": "Charges, Wiberg's bond orders (both in intrinsic atomic orbitals) and frontier levels are ωB97M-V's in SMD. Atoms are numbered by their lines in that point's own structure, and angles are in degrees.", "free_energies": "A free energy adds to each method's energy the zero-point and thermal terms of a rigid rotor and harmonic oscillator, with Grimme's free-rotor entropy for soft modes, at 1 mol/L. Each state is the lowest arrangement that was found for it, with no symmetry number or entropy of conformers, so values are for one bond. Changes of conformer and of hydrogen bonds, the moves of protons away from an intermediate's centre or within the reactants' and products' complexes, and a metal's uptake of water are all taken to be fast.", "barriers_and_rates": "The barrier is the largest rise in free energy along the path, from the separate reactants, their complex, or any intermediate that is reached before that rise's top. B3LYP-D4, with estimated thermal terms, judges which minima off the path are so reached. But where such a minimum seemed deep enough to raise the barrier, and its way in lay within about 30 kJ/mol of that top, ωB97M-V at 25 °C settles it for all methods. Every method's barrier is along the path that is lowest by ωB97M-V, which needn't be its own lowest. Rates are Eyring's, with no tunnelling or recrossing. The continuum is that of pure water at 25 °C at every temperature, which is a rough stand-in for a hot or concentrated bath, and its own entropy is counted in the energy. Bringing molecules together costs a gas's entropy here, so a barrier from the separate reactants probably grows too fast with temperature, by roughly 15 kJ/mol in 100 K, and these rates give no reliable activation energy."}, "known_errors": "These calculations missed their check against measurements, in every method. On 31 measured rates of molecules in water, ωB97M-V's barriers are 13 kJ/mol (17%) off on average, which is over a hundredfold in rate. It orders 49 of 53 clearly different pairs of molecules' rates rightly, but its differences are about as far off as the measured ones are large. Against 19 etch rates of Si, Ge and their compounds, each taken as one site's barrier, it's 27 kJ/mol (30%) off, and orders only 16 of 21 clear pairs rightly, so it doesn't predict selectivities. Its 22 activation energies are 30 kJ/mol (51%) too low on average. No molecule tested an oxidation, fluoride's attack on Si, or any bond of Si or Ge but Si–O, and nothing tested HfO₂, ZrO₂, a low-k film or any III–V compound but AlN. For bonds of Ge, ωB97M-V rightly makes SiGe slower than Si in TMAH, but with a barrier 40 kJ/mol (46%) too high. That of Ge in H₂O₂ is 57 (83%) too high, which wrongly makes it slower than Si there, though it really etches far faster. In our oxidations by peroxides, ωB97M-V is on average 14 kJ/mol (about 12% of the barrier) above CCSD(T) at 100 highest saddles whose O–O is over 1.7 Å, by up to 49, but on average level with it at 292 shorter ones. So a barrier with a long O–O is probably too high, and its choice between two mechanisms with unlike O–O lengths is unreliable. The products' complex is the lowest oxidised form that was found, which may lie further steps beyond the last saddle. In our own tests, three new searches in place of the one, with an earlier and less thorough way of following them up, moved 102 barriers by 4 kJ/mol (6%) on average, 13 of them by over 10, and by at most 26. Converging and vibrating the structures again in a triple-zeta basis on every atom moved 21 smaller cases' barriers by 1.2 kJ/mol (1.4%) on average, and by at most 4. The forces leave out the grid's response. Adding it, on a finer grid, moved 34 structures' free energies by 0.3 kJ/mol on average (0.4% of a typical barrier), and by at most 3.", "separate_reactants": {"about": "The zero of every level is the cluster alone at 1 mol/L, and the etchant together with its waters at 1 mol/L, each in the continuum.", "cluster": {"centre": "Ge2", "centre's_charge": 0.42, "centre's_neighbours": [{"atoms": "Ge2–Si3", "group": "SiH₃, which leaves", "length_ang": 2.396, "bond_order": 0.97, "charge": 0.44}, {"atoms": "Ge2–O1", "group": "OH", "length_ang": 1.852, "bond_order": 0.73, "charge": -0.89, "hydrogen_bonds_accepted": 0, "angle_from_the_leaving_atom": 102}, {"atoms": "Ge2–Ge4", "group": "GeH₃", "length_ang": 2.449, "bond_order": 0.95, "charge": 0.26, "angle_from_the_leaving_atom": 114}, {"atoms": "Ge2–Ge5", "group": "GeH₃", "length_ang": 2.449, "bond_order": 0.95, "charge": 0.26, "angle_from_the_leaving_atom": 114}], "highest_filled_eV": -8.984, "lowest_empty_eV": 0.911}, "etchant_with_its_waters": {"molecules": "H₂O₂ + 3 H₂O", "highest_filled_eV": -10.452}}, "mechanism": "oxidation in several steps", "lowest_path_found": [{"point": "the reactants' complex", "molecules": "Ge₃SiH₁₀O + H₂O₂ + 3 H₂O", "free_energy_at_25_C_kJ_per_mol": {"ωB97M-V": 21.1, "PBE0-D3(BJ)": 16.7, "r²SCAN-D4": 15.5, "LC-ωPBE-D3(BJ)": 21.5, "ωB97M-V in C-PCM": 23.1}, "energy_without_thermal_terms_by_ωB97M-V_kJ_per_mol": -38.5, "centre": "Ge2", "centre's_charge": 0.39, "centre's_neighbours": [{"atoms": "Ge2–Si5", "group": "SiH₃, which leaves", "length_ang": 2.396, "bond_order": 0.97, "charge": 0.44}, {"atoms": "Ge2–O1", "group": "OH", "length_ang": 1.861, "bond_order": 0.69, "charge": -0.8, "hydrogen_bonds_accepted": 2, "angle_from_the_leaving_atom": 101}, {"atoms": "Ge2–Ge3", "group": "GeH₃", "length_ang": 2.447, "bond_order": 0.96, "charge": 0.27, "angle_from_the_leaving_atom": 115}, {"atoms": "Ge2–Ge4", "group": "GeH₃", "length_ang": 2.446, "bond_order": 0.96, "charge": 0.28, "angle_from_the_leaving_atom": 115}], "imaginary_modes_counted_as_real_per_cm": ["20i"]}, {"point": "saddle 1", "what": "Between the two ends of its descents, Si5–O7 forms, H11 moves from O9 to O1 and H25 moves from O7 to O9.", "unstable_mode_per_cm": "609i", "that_mode_mostly_changes": ["O1–H11", "O9–H11"], "free_energy_at_25_C_kJ_per_mol": {"ωB97M-V": 83.1, "PBE0-D3(BJ)": 73.8, "r²SCAN-D4": 65.8, "LC-ωPBE-D3(BJ)": 85.2, "ωB97M-V in C-PCM": 89.3}, "energy_without_thermal_terms_by_ωB97M-V_kJ_per_mol": 23.1, "centre": "Ge2", "centre's_charge": 0.32, "centre's_neighbours": [{"atoms": "Ge2–Si5", "group": "SiH₃(O), which leaves", "length_ang": 2.405, "bond_order": 0.91, "charge": 0.57}, {"atoms": "Ge2–O1", "group": "OH", "length_ang": 1.919, "bond_order": 0.62, "charge": -0.77, "hydrogen_bonds_accepted": 1, "angle_from_the_leaving_atom": 114}, {"atoms": "Ge2–Ge3", "group": "GeH₃", "length_ang": 2.449, "bond_order": 0.97, "charge": 0.28, "angle_from_the_leaving_atom": 113}, {"atoms": "Ge2–Ge4", "group": "GeH₃", "length_ang": 2.449, "bond_order": 0.97, "charge": 0.28, "angle_from_the_leaving_atom": 116}], "other_changing_bonds": [{"atoms": "O1–H11", "length_ang": 1.257, "bond_order": 0.38}, {"atoms": "Si5–O7", "length_ang": 1.974, "bond_order": 0.33}, {"atoms": "O7–H25", "length_ang": 1.58, "bond_order": 0.17}, {"atoms": "O9–H11", "length_ang": 1.169, "bond_order": 0.46}, {"atoms": "O9–H25", "length_ang": 1.021, "bond_order": 0.67}]}, {"point": "intermediate 1", "what": "an intermediate with the bond whole", "molecules": "Ge₃SiH₁₂O₃ + 3 H₂O", "free_energy_at_25_C_kJ_per_mol": {"ωB97M-V": 50.8, "PBE0-D3(BJ)": 56.2, "r²SCAN-D4": 52.3, "LC-ωPBE-D3(BJ)": 73.3, "ωB97M-V in C-PCM": 46.3}, "energy_without_thermal_terms_by_ωB97M-V_kJ_per_mol": -4.7, "centre": "Ge2", "centre's_charge": 0.14, "centre's_neighbours": [{"atoms": "Ge2–Si5", "group": "SiH₃(O), which leaves", "length_ang": 2.898, "bond_order": 0.37, "charge": 0.85}, {"atoms": "Ge2–O1", "group": "OH₂", "length_ang": 2.054, "bond_order": 0.49, "charge": -0.69, "hydrogen_bonds_accepted": 0, "angle_from_the_leaving_atom": 92}, {"atoms": "Ge2–Ge3", "group": "GeH₃", "length_ang": 2.489, "bond_order": 0.98, "charge": 0.21, "angle_from_the_leaving_atom": 138}, {"atoms": "Ge2–Ge4", "group": "GeH₃", "length_ang": 2.495, "bond_order": 0.97, "charge": 0.19, "angle_from_the_leaving_atom": 122}], "imaginary_modes_counted_as_real_per_cm": ["47i"]}, {"point": "saddle 2", "what": "Between the two ends of its descents, Ge2–O7 forms, Ge2–Si5 breaks, O6–O7 breaks, H11 moves from O1 to O8 and H24 moves from O8 to O6.", "unstable_mode_per_cm": "370i", "that_mode_mostly_changes": ["O6–O7", "Ge2–O7"], "free_energy_at_25_C_kJ_per_mol": {"ωB97M-V": 95.6, "PBE0-D3(BJ)": 86.2, "r²SCAN-D4": 56.3, "LC-ωPBE-D3(BJ)": 125.6, "ωB97M-V in C-PCM": 92.8}, "energy_without_thermal_terms_by_ωB97M-V_kJ_per_mol": 37.3, "centre": "Ge2", "centre's_charge": 0.2, "centre's_neighbours": [{"atoms": "Ge2–Si5", "group": "SiH₃(O), which leaves", "length_ang": 2.786, "bond_order": 0.39, "charge": 0.84}, {"atoms": "Ge2–O1", "group": "OH₂", "length_ang": 2.024, "bond_order": 0.52, "charge": -0.68, "hydrogen_bonds_accepted": 0, "angle_from_the_leaving_atom": 121}, {"atoms": "Ge2–Ge3", "group": "GeH₃", "length_ang": 2.48, "bond_order": 0.96, "charge": 0.23, "angle_from_the_leaving_atom": 112}, {"atoms": "Ge2–Ge4", "group": "GeH₃", "length_ang": 2.476, "bond_order": 0.98, "charge": 0.23, "angle_from_the_leaving_atom": 123}, {"atoms": "Ge2–O7", "group": "O(O)(Si)", "length_ang": 2.743, "bond_order": 0.13, "charge": -0.55, "hydrogen_bonds_accepted": 2, "angle_from_the_leaving_atom": 36}], "other_changing_bonds": [{"atoms": "O6–O7", "length_ang": 1.608, "bond_order": 0.86}]}, {"point": "the products' complex", "molecules": "Ge₃SiH₁₀O₂ + 4 H₂O", "free_energy_at_25_C_kJ_per_mol": {"ωB97M-V": -428.7, "PBE0-D3(BJ)": -410.9, "r²SCAN-D4": -423.7, "LC-ωPBE-D3(BJ)": -422.7, "ωB97M-V in C-PCM": -425.1}, "energy_without_thermal_terms_by_ωB97M-V_kJ_per_mol": -493.1, "centre": "Ge2", "centre's_charge": 0.89, "centre's_neighbours": [{"atoms": "Ge2–Si5", "group": "SiH₃(O), which leaves", "length_ang": 3.218, "bond_order": 0, "charge": 1.0}, {"atoms": "Ge2–O1", "group": "OH", "length_ang": 1.822, "bond_order": 0.76, "charge": -0.85, "hydrogen_bonds_accepted": 1}, {"atoms": "Ge2–Ge3", "group": "GeH₃", "length_ang": 2.447, "bond_order": 0.94, "charge": 0.28}, {"atoms": "Ge2–Ge4", "group": "GeH₃", "length_ang": 2.444, "bond_order": 0.94, "charge": 0.28}, {"atoms": "Ge2–O7", "group": "O(Si)", "length_ang": 1.844, "bond_order": 0.67, "charge": -0.96, "hydrogen_bonds_accepted": 1}]}], "barrier": {"at_25_C_kJ_per_mol": {"ωB97M-V": 95.6, "PBE0-D3(BJ)": 86.2, "r²SCAN-D4": 65.8, "LC-ωPBE-D3(BJ)": 125.6, "ωB97M-V in C-PCM": 92.8}, "range_over_the_methods_kJ_per_mol": 59.8, "that_range_as_percent_of_ωB97M-V's_barrier": 63, "by_ωB97M-V_it_runs": "from the separate reactants to saddle 2", "its_parts_by_ωB97M-V_kJ_per_mol": {"energy_in_a_vacuum": -34.3, "the_continuum": 71.6, "zero_point_energy": 3.2, "thermal_enthalpy": -0.7, "minus_T_times_entropy": 55.7}, "the_same_rise_by_the_structures'_B3LYP-D4_kJ_per_mol": 80.2}, "rates": [{"celsius": 25, "barrier_by_ωB97M-V_kJ_per_mol": 95.6, "log10_of_the_rate_per_second_with_1_mol_per_L_of_etchant": {"ωB97M-V": -4.0, "PBE0-D3(BJ)": -2.3, "r²SCAN-D4": 1.3, "LC-ωPBE-D3(BJ)": -9.2, "ωB97M-V in C-PCM": -3.5}, "log10_of_the_dilute_rate_constant_from_the_separate_reactants_by_ωB97M-V_L_per_mol_s": -4.0}, {"celsius": 80, "barrier_by_ωB97M-V_kJ_per_mol": 106.3, "log10_of_the_rate_per_second_with_1_mol_per_L_of_etchant": {"ωB97M-V": -2.9, "PBE0-D3(BJ)": -1.5, "r²SCAN-D4": 1.4, "LC-ωPBE-D3(BJ)": -7.3, "ωB97M-V in C-PCM": -2.4}}], "net_reaction": {"about": "That bond's reaction with the neutral reagent, between separate molecules in the continuum with no explicit water, each at 1 mol/L but for water, which is pure. The path's own products may differ from these, as by taking up water. Against eight measured equilibria, ωB97M-V's net reactions are 28 kJ/mol (109%) too favourable for the four in which HF replaces a borate's OH, and 6 (47%) off on average for the rest.", "smiles": "OO + [OH][Ge]([SiH3])([GeH3])[GeH3] >> O + [OH][Ge]([GeH3])([GeH3])[O][SiH3]", "free_energy_at_25_C_kJ_per_mol": {"ωB97M-V": -444.4, "PBE0-D3(BJ)": -421.5, "r²SCAN-D4": -434.5, "LC-ωPBE-D3(BJ)": -436.9, "CCSD(T)": -450.0, "ωB97M-V in C-PCM": -442.0}, "energy_without_thermal_terms_by_ωB97M-V_kJ_per_mol": -459.5}, "other_saddles_or_held_points": {"about": "These are the structures' own B3LYP-D4 energies, with no thermal terms, above the reactants' complex. None is on the paths above.", "list": [{"between": ["the products' complex", "an intermediate with the bond broken and nothing in its place"], "is_a_saddle": true, "energy_kJ_per_mol": 57.2, "changing_bonds_ang": ["Ge–O 2.71", "O–O 1.59"]}, {"between": ["the products' complex", "an intermediate with the bond broken and nothing in its place"], "is_a_saddle": true, "energy_kJ_per_mol": 61.0, "changing_bonds_ang": ["Ge–O 2.77", "O–O 1.60"]}, {"between": ["intermediate 1", "an intermediate with the bond whole"], "is_a_saddle": true, "energy_kJ_per_mol": 66.7, "changing_bonds_ang": ["O–H 1.25", "O–H 1.17"]}, {"between": ["the reactants' complex", "an intermediate with the bond whole"], "is_a_saddle": true, "energy_kJ_per_mol": 67.1, "changing_bonds_ang": ["Si–O 1.98", "O–H 1.46", "O–H 1.22", "O–H 1.20", "O–H 1.06"]}, {"between": ["intermediate 1", "an intermediate with the bond broken and nothing in its place"], "is_a_saddle": true, "energy_kJ_per_mol": 86.4, "changing_bonds_ang": ["Ge–Si 2.85"]}]}, "starts_in_the_search": 8817, "series": ["Ge(OH)–SiH₃, with SiH₃ or GeH₃ on the centre, in which what changes is the number of GeH₃ groups on the centre", "Ge(GeH₃)₂(OH)–SiH₃ with each etchant"], "structures_ang": {"the separate cluster": ["O 1.794 0.904 -0.881", "Ge 0.295 0.098 -0.149", "Si 0.774 -2.224 -0.500", "Ge 0.192 0.731 2.215", "Ge -1.657 0.904 -1.389", "H 1.744 1.869 -0.801", "H 2.038 -2.598 0.186", "H -0.338 -3.040 0.052", "H 0.911 -2.511 -1.952", "H 1.467 0.281 2.959", "H 0.060 2.263 2.347", "H -1.031 0.071 2.883", "H -1.790 2.432 -1.224", "H -2.940 0.237 -0.854", "H -1.519 0.582 -2.892"], "the reactants' complex": ["O 0.115 -0.258 -0.239", "Ge 0.720 -0.064 1.510", "Ge 1.070 2.343 1.786", "Ge 2.794 -1.350 1.669", "Si -1.128 -0.967 2.738", "O -1.972 1.325 -0.915", "O -1.544 1.603 -2.265", "O -1.156 -2.299 -1.447", "O -2.180 -0.713 -3.415", "O 1.246 1.418 -2.099", "H -1.820 0.772 -2.756", "H 1.745 2.639 3.140", "H 1.983 2.854 0.651", "H -0.272 3.099 1.718", "H 3.835 -0.782 0.683", "H 3.363 -1.264 3.099", "H 2.535 -2.830 1.321", "H -0.855 -0.868 4.195", "H -1.331 -2.393 2.376", "H -2.363 -0.205 2.419", "H -1.240 0.738 -0.574", "H 0.295 1.628 -2.249", "H -0.628 -1.611 -0.963", "H -0.508 -2.952 -1.751", "H -1.841 -1.357 -2.739", "H -3.136 -0.869 -3.459", "H 0.697 0.216 -0.881", "H 1.578 2.148 -1.553"], "saddle 1": ["O -1.077 -0.771 -0.857", "Ge -0.081 -0.654 0.779", "Ge 1.432 -2.563 0.521", "Ge -1.765 -1.193 2.474", "Si 1.085 1.428 1.068", "O -0.973 2.779 -0.453", "O 0.387 2.280 -0.570", "O -3.083 0.983 -0.413", "O 0.120 0.563 -2.480", "O 2.458 -0.650 -2.886", "H -0.470 -0.147 -1.763", "H 0.679 -3.773 -0.071", "H 2.616 -2.235 -0.418", "H 2.025 -2.973 1.884", "H -2.453 -2.538 2.156", "H -2.851 -0.098 2.543", "H -1.099 -1.301 3.861", "H 2.367 1.596 0.315", "H 0.415 2.543 1.807", "H 1.727 0.784 2.325", "H -0.909 3.425 0.274", "H 2.628 -1.180 -2.088", "H -2.376 1.666 -0.341", "H -1.919 -0.253 -0.740", "H 0.298 1.331 -1.831", "H 1.008 0.136 -2.660", "H 3.203 -0.029 -2.932", "H -3.390 0.845 0.497"], "intermediate 1": ["O 0.494 0.771 1.074", "Ge 0.714 -1.152 0.387", "Ge 1.823 -1.917 2.480", "Ge 2.751 -0.695 -0.980", "Si -1.947 -1.146 -0.762", "O -3.748 -1.207 -2.681", "O -3.583 -0.781 -1.299", "O -3.374 2.027 -1.209", "O -0.701 2.407 -0.613", "O 2.797 1.829 1.869", "H 0.034 1.387 0.423", "H 0.833 -2.010 3.672", "H 3.000 -1.033 2.976", "H 2.403 -3.345 2.298", "H 3.957 -0.048 -0.243", "H 2.435 0.257 -2.167", "H 3.300 -1.996 -1.625", "H -1.884 -2.620 -0.807", "H -1.155 -0.452 -1.796", "H -2.164 -0.499 0.548", "H -4.382 -1.941 -2.590", "H 1.348 1.210 1.360", "H -3.596 1.072 -1.270", "H -3.943 2.370 -0.503", "H -1.660 2.258 -0.808", "H -0.260 2.366 -1.475", "H 3.079 1.239 2.588", "H 3.431 1.648 1.155"], "saddle 2": ["O -1.377 -0.766 0.876", "Ge 0.590 -0.811 0.402", "Ge 1.278 -2.103 2.404", "Ge 0.444 -2.512 -1.391", "Si 2.058 1.543 0.141", "O 0.072 3.394 -0.546", "O 0.392 1.859 -0.194", "O -1.619 1.703 1.762", "O -2.751 -0.749 -1.325", "O -1.050 1.026 -2.454", "H -1.571 0.119 1.311", "H 1.061 -1.278 3.695", "H 0.499 -3.431 2.573", "H 2.783 -2.454 2.336", "H 1.802 -3.241 -1.521", "H -0.635 -3.581 -1.095", "H 0.122 -1.895 -2.770", "H 2.881 0.695 -0.764", "H 2.458 1.351 1.558", "H 2.552 2.931 -0.180", "H 0.975 3.762 -0.620", "H -1.955 -0.801 0.038", "H -1.293 1.857 2.662", "H -0.875 1.948 1.171", "H -2.177 -0.113 -1.831", "H -2.677 -1.594 -1.795", "H -0.514 1.300 -1.678", "H -1.473 1.840 -2.765"], "the products' complex": ["O -1.319 -0.723 0.813", "Ge 0.325 -1.366 0.362", "Ge 1.385 -1.991 2.476", "Ge 0.139 -2.874 -1.552", "Si 2.240 1.220 0.284", "O -1.273 3.320 -0.557", "O 1.173 0.121 -0.324", "O -1.308 1.839 1.749", "O -2.689 -0.373 -1.531", "O -0.594 1.228 -2.231", "H -1.282 0.894 1.451", "H 0.848 -1.095 3.605", "H 1.057 -3.465 2.770", "H 2.908 -1.812 2.340", "H 1.445 -3.678 -1.687", "H -1.041 -3.836 -1.327", "H -0.094 -2.042 -2.825", "H 3.634 0.831 -0.045", "H 2.107 1.313 1.761", "H 1.949 2.541 -0.324", "H -0.560 3.974 -0.500", "H -1.891 -0.643 0.006", "H -0.535 1.945 2.324", "H -1.246 2.834 0.306", "H -1.957 0.191 -1.895", "H -2.675 -1.181 -2.066", "H 0.091 0.798 -1.675", "H -0.837 2.029 -1.708"]}, "run_times": ["search by a learned potential (OrbMol-v2) plus a model of solvation (28 atoms): 635 s on 32 vCPUs (AMD EPYC).", "convergence of saddles, with the descents to their ends, by B3LYP-D4 in C-PCM water, in PySCF, 6 runs (28 atoms): 447 to 2,164 s each on 16 vCPUs (AMD EPYC, Intel Xeon).", "relaxation of the lowest candidates by B3LYP-D4 in C-PCM water, in PySCF, 3 runs (28 atoms): 455 to 603 s each on 16 vCPUs (AMD EPYC, Intel Xeon).", "vibrations by B3LYP-D4 in C-PCM water, in PySCF, 5 runs (28 atoms): 799 to 1,337 s each on 32 vCPUs (AMD EPYC, Intel Xeon).", "def2-TZVPD single points in PySCF, in four functionals in SMD water, and in ωB97M-V also in C-PCM and a vacuum, 6 runs (28 atoms): 601 to 918 s each on 8 vCPUs (AMD EPYC, Intel Xeon).", "search by a learned potential (OrbMol-v2) plus a model of solvation, 3 runs (13 to 16 atoms): 99 to 121 s each on 16 vCPUs (AMD EPYC).", "relaxation of the lowest candidates by B3LYP-D4 in C-PCM water, in PySCF, 2 runs (15 to 16 atoms): 187 to 194 s each on 8 vCPUs (AMD EPYC).", "vibrations by B3LYP-D4 in C-PCM water, in PySCF, 2 runs (15 to 16 atoms): 209 to 243 s each on 16 vCPUs (AMD EPYC, Intel Xeon).", "relaxation of the lowest candidates by B3LYP-D4 in C-PCM water, in PySCF, 3 runs (3 to 13 atoms): 17 to 130 s each on 4 vCPUs (AMD EPYC).", "vibrations by B3LYP-D4 in C-PCM water, in PySCF, 3 runs (3 to 13 atoms): 7 to 184 s each on 4 vCPUs (AMD EPYC, Intel Xeon).", "search by a learned potential (OrbMol-v2) plus a model of solvation, 2 runs (3 to 4 atoms): 10 to 60 s each on 4 vCPUs (AMD EPYC).", "def2-TZVPD single points in PySCF, in four functionals in SMD water, and in ωB97M-V also in C-PCM and a vacuum, 5 runs (3 to 16 atoms): 18 to 305 s each on 4 vCPUs (AMD EPYC, Intel Xeon)."]}